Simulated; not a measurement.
{"formula": "Li3Sm2DyS6", "space_group": "C2/m", "property": "refractive index and optical absorption", "method": {"name": "r²SCAN by independent particles, moved to HSE06's gap, without excitons, local fields, phonons or spin–orbit coupling", "program": "our DFT code", "known_error": "We have no test with 4f electrons held in the core, and in our tests on 54 other crystals with direct gaps over 1.2 eV, it missed the refractive index measured below the gap by 3% on average."}, "notes": ["The 4f electrons of Sm and Dy are held in the core, so every transition from or to them is missing, and the real crystal can absorb light below these onsets.", "The onsets share the error of HSE06's gap. In our tests on six semiconductors with 4f electrons in the core, HSE06's gap was narrower than the measured one, mostly an edge of absorption, by 0.35 eV on average and by up to 0.6.", "Coordinates of k are in the reciprocal axes of the conventional cell.", "The remaining notes are on the crystal's structure and ground state.", "Sm and Dy are calculated as trivalent, with their 4f electrons held in the core, so those moments and levels are left out. Their PAW files are pslibrary's, regenerated with an added f projector that was set by agreement with VASP.", "Sm's empty 4f level may really lie below the conduction band, and narrow the gap.", "The gap in r²SCAN is usually too narrow, unless a real 4f level lies inside it."], "values": {"refractive_index_at_long_wavelengths": 2.34, "electronic_permittivity": 5.47, "refractive_index_at_589_nm": 2.47, "refractive_index_at_589_nm_by_polarisation": {"perpendicular to the ab plane": 2.38, "along b": 2.51, "along a": 2.51}, "birefringence_at_long_wavelengths": 0.1, "birefringence_at_589_nm": 0.121, "abbe_number": 14, "onset_of_direct_absorption_at_1_per_μm_eV": 3.67, "onset_above_band_gap_eV": 0.93, "onset_of_direct_absorption_at_10_per_μm_eV": 3.75, "direct_absorption_at_589_nm_per_μm": 0, "efficiency_of_an_ideal_solar_cell_0.5_μm_thick_by_direct_absorption_percent": 0.5}, "structure": {"cell": {"a": 6.87, "b": 11.905, "c": 6.6, "beta": 110.22}, "sites": [["Li", "2a", 0, 0, 0], ["Li", "4g", 0, 0.3377, 0], ["Sm", "4h", 0, 0.167, 0.5], ["Dy", "2d", 0, 0.5, 0.5], ["S", "4i", 0.2559, 0, 0.7514], ["S", "8j", 0.2476, 0.3363, 0.7524]], "relaxed_in": "r²SCAN", "starting_structure": "a calculated one from the Alexandria database"}, "ground_state": {"method": "r²SCAN", "program": "our DFT code", "energy_above_hull_meV_per_atom": 1, "magnetic_order_without_4f_moments": "none"}, "notes_on_the_results": {"notes": ["Every transition is moved up by 0.55 eV, which makes the least direct gap 3.22 eV, as in HSE06. The band gap in HSE06 is 2.74 eV, and without phonons nothing is absorbed between the two.", "The transition across r²SCAN's least direct gap, at the zone-boundary point k = (0.5, 0.5, −0.5), is forbidden or nearly so: its Kane energy 2|p|²/m is under 0.01 eV. The first transition at that point whose mean Kane energy is 1 eV or more lies 0.48 eV higher.", "Direct absorption that is under 1 per μm, but can still matter in a thick piece, begins at the least direct gap of 3.22 eV.", "The polarisations' onsets lie close together: their spread, from where one reaches 1 per μm to where all do, is 0.03 eV.", "Up to 10 eV, the mean ε₂, smoothed by 0.1 eV, has peaks of 8.9 at 4.5 eV and 10 at 7.0 eV.", "Sunlight (AM1.5G) offers 3.6 mA/cm² above the band gap of 2.74 eV, of which a film 500 nm thick on a mirror, with no reflection at its front, absorbs 0.2 by direct transitions. With only the radiative loss of a perfect absorber with that gap, a film's efficiency would be 0.5%. With so indirect a gap a real film also absorbs with a phonon's help, as silicon does, and could be far more efficient."]}, "run_times": {"this_property": ["Our DFT code, HSE06 single point with band energies (12 atoms, 36 k-points, bands at 3 k-points): 99 s on 16 vCPUs (Intel Xeon).", "Our DFT code, r²SCAN single point with independent-particle optics (12 atoms, 80 k-points, 103 bands, k·p interpolation between the k-points): 1.8 min on 4 vCPUs (Intel Xeon).", "Our DFT code, r²SCAN single point with independent-particle optics (12 atoms, 80 k-points, 1 k-point for the optics, 38 empty bands): 28 s on 4 vCPUs (Intel Xeon).", "Together these used 35 vCPU-minutes."]}}